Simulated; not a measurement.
{"formula": "Sr2Ni5Si4", "space_group": "C2/m", "property": "optical response and colour of a metal", "method": {"name": "r²SCAN", "program": "dft", "known_error": "In our tests on 21 metals, its reflectance near 633 nm missed the measured one by 4 percentage points in the median, but by 19 to 28 in copper, TiN and AuAl₂, and in an earlier test by 38 in VN."}, "notes": ["The spectrum is that of independent particles, without local fields or spin–orbit coupling. The free electrons' damping isn't calculated, but taken as 0.1 eV. The transitions between bands are smeared by 0.1 eV, and their lifetimes, which would smooth peaks and dips, are left out.", "A reflectance is a flat surface's at normal incidence, and the colour is that of its mirror reflection in daylight. They and ε are means over polarisations. The film is free-standing and has that mean ε, and the sunlight is AM1.5G. The sphere is far smaller than the wavelength, and a value for a range is a mean over photon energy.", "The lowest plasmon is taken as the first energy at which ε₁ rises through zero with an ε₂ under 2, or under 5 if that zero is sharp. The strongest peak of energy loss can lie far higher. Over 8 eV ε₁ often grazes zero, so the plasmon can be many eV wide, and another zero could have counted. Its energy hasn't been tested against measurement."], "structure": {"cell": {"a": 11.955, "b": 3.906, "c": 9.021, "beta": 118.57}, "sites": [["Sr", "4i", 0.3155, 0, 0.352], ["Ni", "2a", 0, 0, 0], ["Ni", "4i", 0.1659, 0, 0.92], ["Ni", "4i", 0.4632, 0, 0.7919], ["Si", "4i", 0.0305, 0, 0.3154], ["Si", "4i", 0.3627, 0, 0.9523]], "relaxed_in": "r²SCAN", "starting_structure": "a guess, made by putting other elements into a structure that a learned potential had relaxed, and scaling its cell"}, "values": {"unscreened_plasma_energy_of_free_electrons_eV": 3.28, "least_unscreened_plasma_energy_over_polarisations_eV": 1.87, "polarisation_of_plasmon_and_onset": "in the direction in which the crystal conducts best", "lowest_plasmon_eV": 14.93, "interband_onset_eV": null, "reflectance_percent": {"450 nm": 41, "550 nm": 49, "633 nm": 52, "650 nm": 53}, "permittivity_at_633_nm": {"ε1": -2.3, "ε2": 13}, "interband_ε2": {"0.5 eV": 57, "0.75 eV": 30, "1 eV": 23, "1.25 eV": 17, "1.5 eV": 17, "2 eV": 13, "3 eV": 6.7, "5 eV": 6.3}, "plasmonic_quality_−ε1/ε2_at_633_nm": 0.18, "colour_CIELAB": {"L*": 76, "a*": -1, "b*": 9, "C*": 9}, "sunlight_absorbed_by_an_opaque_piece_percent": 45, "daylight_through_a_10_nm_film_percent": 37, "width_of_hyperbolic_range_eV": 0.0, "absorption_of_a_small_sphere_in_water_um2_per_um3": {"400 to 700 nm": 26, "700 to 1350 nm": 6.8}, "mean_interband_ε2_from_800_to_2500_nm": 25}, "ground_state": {"method": "r²SCAN", "program": "dft", "energy_above_hull_meV_per_atom": 13, "magnetic_order": "none"}, "notes_on_the_results": {"notes": ["The free electrons' plasma energy is 3.28 eV (4.5 along b, 2.9 at 18° from a and 1.9 at 46° from c). The plasmon is given for light polarised in the direction in which the crystal conducts best. That polarisation's ε₁ first rises through zero at 3.05 eV, but with an ε₂ of 6.3 that is too damped to count as a plasmon. The lowest zero that is sharp, or has little loss, is the plasmon at 14.93 eV.", "For light polarised in the direction in which the crystal conducts best, the ε₂ of the transitions between bands is already over 1 at 0.3 eV, the lowest energy that is looked at, so no onset is given. A clear window, in which it stays under 1 just above the plasmon, is looked for only where the plasmon lies under 5 eV.", "At 633 nm, by axis, ε is −4.8 + 13i at 12° from a, −4.2 + 11i along b and 2.0 + 15i at 40° from c. Depending on the polarisation, the reflectance runs from 47 to 56%, a contrast of 9 points.", "The absorption of a small sphere of it in water has no strong, clear peak between 0.5 and 5 eV, but rises to 57 μm² per μm³ by 5 eV. The sphere's plasmon needs ε₁ near −3.5 and a small ε₂.", "From 5.34 eV to 7.94 eV, ε₁ is negative for one polarisation and positive for another, and that is the widest of several such stretches. But to count as hyperbolic it has to be larger in size than ε₂ in both, and no such range is 0.05 eV wide. Within that stretch it comes nearest at 5.80 eV, where ε is −0.56 + 4.9i along b and 0.65 + 5.8i at 10° from a."]}, "run_times": {"this_property": ["r²SCAN single point with independent-particle optics (11 atoms, 400 k-points, 156 bands, k·p interpolation between the k-points): 61 s on 16 vCPUs (AMD EPYC)."]}}